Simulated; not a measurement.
{"formula": "Ga1.25Y0.75O3", "space_group": "C2/m", "property": "random alloy", "of": {"alloy": "(Ga1-xYx)2O3", "x": 0.375}, "method": {"name": "r²SCAN on a special quasirandom cell of 120 atoms, at 0 K and without the entropy of mixing; the gap is HSE06's without spin–orbit coupling, self-consistent on one k-point, plus what a dense mesh adds in the end members, and with degenerate band edges averaged", "program": "The DFT code, and icet 4.0 for the arrangement"}, "notes": ["The distances are means over each shared site's 4 or 6 nearest atoms in the structure that is given, and leave out any bond that the cell has formed since.", "Y is spread evenly over 2 kinds of site, though real atoms may prefer one.", "The formation energy is relative to hcp Y (ferromagnetic in r²SCAN, unlike the real metal; the moments lower it by about 40 meV per atom), α-Ga and O₂ molecules.", "Coordinates of k are in the reciprocal axes of the conventional cell."], "caution": "Some of these results are doubtful; see the notes after them.", "values": {"band_gap_eV": 4.05, "band_gap_with_spin_orbit_eV": 4.05, "gap_type": null, "bowing_at_this_x_eV": null, "end_members_gaps_in_this_structure_eV": {"Ga2O3": 4.18}, "mixing_energy_meV_per_atom": 82.2, "interaction_parameter_eV_per_shared_site": 0.877, "formation_energy_eV_per_atom": -2.653, "density_g_per_cm3": 5.47, "volume_Å3_per_atom": 12.26, "volume_above_vegards_law_percent": 5.4, "mean_lengths_of_the_given_structures_bonds_Å": {"Ga–O": 2.02, "Y–O": 2.27}}, "measured": ["Measured on undoped Y3Ga5O12 (garnet, Ia-3d): band gap 6.6 eV (298 K).", "Measured on undoped Y3Ga5O12 (Ia-3d): optical gap 5.5 eV (295 K, absorption onset)."], "structure": {"cell": {"a": 12.55, "b": 3.316, "c": 6.228, "beta": 108.69}, "sites": [[{"Ga": 0.625, "Y": 0.375}, "4i", 0.1033, 0, 0.2956], [{"Ga": 0.625, "Y": 0.375}, "4i", 0.3499, 0, 0.194], ["O", "4i", 0.173, 0, 0.6227], ["O", "4i", 0.1647, 0, 0.0443], ["O", "4i", 0.4784, 0, 0.7338]], "relaxed_in": "r²SCAN", "starting_structure": "one between the relaxed Ga2O3 and Y2O3, both begun in the structure of Ga2O3, which is a measured one from the Crystallography Open Database"}, "ground_state": {"method": "r²SCAN", "program": "dft", "energy_above_hull_meV_per_atom": 167}, "notes_on_the_results": {"notes": ["The cell didn't keep the structure that is given, since its atoms moved up to 1.2 Å from their sites, so its values are those of a distorted form.", "The valence top has only 9% of its weight near k = (1, 0.1, −0.5), unlike an end member's, so the gap counts as neither direct nor indirect. It may be narrower in a larger cell.", "The bowing has no value, since the end members' structures differ too much. Taken as they stand, the gaps would give 4.03 eV.", "That figure is of the gap from near k = (1, 0.1, −0.5) to Γ, which is 4.18 eV in Ga2O3 and 6.36 in Y2O3.", "In the form that it relaxes to, Y2O3 has a gap of 5.75 eV.", "Y2O3 relaxes far from this structure, into space group P-3m1, and the mixing energy and Vegard's law are taken from that form.", "Among measured and predicted phases the hull is of Y3Ga5O12 (Ia-3d), and lies 85 meV per atom below those end members.", "The structure is the supercell's average, in Ga2O3's symmetry, and the atoms lie up to 1.17 Å from its sites. A learned potential took the relaxation's first steps, and DFT finished it.", "The crystal lies 167 meV per atom above another structure of this formula, a measured one (COD 2101373) in space group Ia-3d. That structure has a formation energy of −2.820 eV per atom and 11.6 Å³ per atom, and is listed with 80 atoms in its primitive cell. On its own mesh of k-points, that structure's gap is 4.3 eV in r²SCAN."], "on_the_method": {"known_error": "In our tests on crystals other than halides to which it gave 4 to 6 eV, HSE06 missed 14 measured band gaps by 0.4 eV on average, nearly always too narrow, and 28 edges of absorption by as much, either way."}}, "run_times": {"this_property": ["r²SCAN single point, 8 runs: from 5 s (5 atoms, 700 k-points) to 21 s (10 atoms, 96 k-points, spin-polarised) on 4 vCPUs, summing to 82 s.", "r²SCAN relaxation, 5 runs (10 atoms): from 6 s (48 k-points, 2 steps) to 25 s (96 k-points, 6 steps) on 4 vCPUs, summing to 68 s.", "r²SCAN relaxation (120 atoms, 2×2×2 k-mesh, 12 steps): 3.3 min on 16 vCPUs (AMD EPYC).", "r²SCAN single point with band energies, 7 runs: from 5 s (5 atoms, 196 k-points, bands at 16 k-points) to 35 s (10 atoms, 96 k-points, bands at 179 k-points) on 4 vCPUs, summing to 88 s.", "r²SCAN single point with band energies (120 atoms, 1 k-point, bands at 6 k-points): 46 s on 16 vCPUs (AMD EPYC).", "The learned potential PET-MAD, first guess at the structure, which DFT may not use (10 atoms): 17 s on 4 vCPUs (AMD EPYC).", "The learned potential PET-MAD, relaxations of the shaken end members, with the choice of their supercell (120 atoms): 60 s on 4 vCPUs (AMD EPYC).", "HSE06 single point with band energies, 4 runs (10 atoms, bands at 5 k-points): from 10 s (45 k-points) to 24 s (12 k-points) on 16 vCPUs (AMD EPYC), summing to 64 s.", "icet and the learned potential PET-MAD, search for a special quasirandom structure, and its relaxation to start DFT from (120 atoms): 3.2 min on 4 vCPUs (AMD EPYC).", "r²SCAN+SOC single point with band energies, 2 runs (10 atoms, 12 k-points, bands at 5 k-points): 8 to 12 s each on 4 vCPUs (AMD EPYC).", "HSE06 single point with unfolded bands (120 atoms, 1 k-point, bands at 4 k-points): 35 min on 16 vCPUs (AMD EPYC).", "Together these used 11 vCPU-hours.", "Its runs, timed or not, include those on its pure end members."]}}